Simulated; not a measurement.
{"formula": "Eu3Rh2B2N3", "space_group": "I4/mmm", "property": "relaxed structure and formation energy", "method": {"name": "r²SCAN", "program": "dft", "known_error": "On compounds other than oxides and halides in our tests, it missed measured formation enthalpies by 0.06 eV per atom and volumes by 1.6% on average. Its competing phases and elements may have used any of our builds. Put on one zero, their energies agreed within 0.13 meV per atom in nine of ten, but about one magnetic run in fifty ended in another state."}, "notes": ["A learned potential took the relaxation's first steps, and DFT finished it. No distortion of lower symmetry was looked for, except any that an order of spins or orbitals brings, so the crystal may be unstable against one.", "The hull is built from a list of measured and predicted phases of these elements, in the same method. Most of those were relaxed by a learned potential and then loosely by DFT, which in a few left the potential's cell as it was.", "In our tests the cohesive energies of 22 transition metals missed by 0.4 eV per atom on average, and a compound carries its elements' errors in proportion.", "The states at the Fermi level are averaged over about 0.1 eV.", "A label such as Eu1 counts that element's sites, in the structure's order.", "Our list of phases has no other structure of this formula, so none was compared.", "r²SCAN puts Eu's filled 4f levels too high, which narrows the gap of a compound of divalent Eu or closes it, and its volume can be 5% too small. It also binds trivalent Eu too weakly, by about 0.6 eV for each Eu atom beyond its usual error, in our test against measurement.", "r²SCAN can give a metal moments that are too large, or that the real one lacks, and can choose the wrong order."], "caution": "Some of these results are doubtful; see the notes after them.", "structure": {"cell": {"a": 3.72, "c": 20.344}, "sites": [["Eu", "2a", 0, 0, 0], ["Eu", "4e", 0, 0, 0.379], ["Rh", "4d", 0, 0.5, 0.25], ["B", "4e", 0, 0, 0.1913], ["N", "2b", 0, 0, 0.5], ["N", "4e", 0, 0, 0.1215]], "relaxed_in": "r²SCAN", "before_relaxation": {"source": "a calculated one, made by putting other elements into a structure from the Materials Project or the Crystallography Open Database and relaxing it with the learned potential PET-OMat", "space_group": "I4/mmm", "cell": {"a": 3.758, "c": 20.302}, "sites": [["Eu", "2a", 0, 0, 0], ["Eu", "4e", 0, 0, 0.3796], ["Rh", "4d", 0, 0.5, 0.25], ["B", "4e", 0, 0, 0.1918], ["N", "2b", 0, 0, 0.5], ["N", "4e", 0, 0, 0.1217]]}}, "values": {"formation_energy_eV_per_atom": -1.09, "energy_above_hull_meV_per_atom": 12, "cohesive_energy_eV_per_atom": 5.51, "band_gap_eV": 0.0, "states_at_fermi_level_per_eV_per_atom": 1.01, "unenhanced_sommerfeld_coefficient_mJ_per_K2_per_mol_of_atoms": 2.38, "density_g_per_cm3": 8.56, "volume_Å3_per_atom": 14.08, "magnetic_order": "ferromagnetic", "kind_of_order_is_decided_in_this_method": true, "net_moment_μB_per_formula_unit": 19.32, "dimensions_of_bonding": 3, "is_polar": false, "nearest_neighbours_Å": {"B–N": 1.42, "Rh–B": 2.21, "Eu–N": 2.46}, "neighbours": {"Eu1": "6 N (2 at 2.47 and 4 at 2.63 Å) and 12 Eu (8 at 3.60 and 4 at 3.72 Å) [EuN₆ octahedron]", "Eu2": "5 N (1 at 2.46 and 4 at 2.63 Å), 4 B at 2.99 Å, 4 Rh at 3.22 Å and 8 Eu (4 at 3.60 and 4 at 3.72 Å)", "Rh": "4 B at 2.21 Å, 4 Rh at 2.63 Å and 4 Eu at 3.22 Å [RhB₄ tetrahedron, angles 107 to 115°]", "B": "1 N at 1.42 Å and 4 Rh at 2.21 Å", "N1": "6 Eu (2 at 2.46 and 4 at 2.63 Å)", "N2": "1 B at 1.42 Å and 5 Eu (1 at 2.47 and 4 at 2.63 Å)"}, "lowest_mixture_of_other_formulas": [{"formula": "EuRhBN", "space_group": "P4/nmm", "share_of_atoms": 0.533, "formation_energy_eV_per_atom": -1.088, "structure_is_from": "Alexandria"}, {"formula": "Eu4B2N5", "space_group": "C2/m", "share_of_atoms": 0.367, "formation_energy_eV_per_atom": -1.286, "structure_is_by_analogy": true}, {"formula": "EuRh2", "space_group": "Fd-3m", "share_of_atoms": 0.1, "formation_energy_eV_per_atom": -0.502, "structure_is_from": "the Materials Project"}], "energy_above_that_mixture_meV_per_atom": 12}, "notes_on_the_results": {"notes": ["Through its 6 N, Eu1 shares edges with 12 Eu, and corners with 4 Eu (Eu–N–Eu 180°). Through its 5 N, Eu2 shares edges with 8 Eu, and corners with 5 Eu (Eu–N–Eu 180°). That count leaves out Rh and B.", "The formation energy is relative to distorted bcc Eu (antiferromagnetic in r²SCAN), fcc Rh, α-rhombohedral B and N₂ molecules.", "Its Eu has a moment of about 6 μB, which marks it as trivalent, or nearly so. The real trivalent ion has no moment in its ground state, since its orbital moment, which is left out here, cancels its spin. r²SCAN also puts its one empty majority-spin 4f level at or just above the Fermi level, which closes any real gap or makes it far too narrow."]}, "run_times": {"relaxation_and_ground_state": ["r²SCAN single point, 8 runs (spin-polarised): from 68 s (10 atoms, 72 k-points) to 4.4 min (20 atoms, 128 k-points, light settings) on 4 vCPUs (Intel Xeon), summing to 23 min.", "r²SCAN single point, 7 runs (spin-polarised): from 24 s (20 atoms, 128 k-points, light settings) to 6.3 min (20 atoms, 392 k-points) on 16 vCPUs (Intel Xeon), summing to 19 min.", "r²SCAN relaxation, 2 runs (spin-polarised): 88 s (10 atoms, 288 k-points, 7 steps) and 4.9 min (20 atoms, 392 k-points, 6 steps) on 16 vCPUs (Intel Xeon).", "r²SCAN single point, 2 runs (20 atoms, 196 k-points, spin-polarised, light settings): 18 to 30 s each on 16 vCPUs (Intel Xeon).", "r²SCAN single point, with its SCF unconverged (20 atoms, 128 k-points, spin-polarised, light settings): 11 min on 4 vCPUs (Intel Xeon).", "r²SCAN single point with band energies (10 atoms, 784 k-points, bands at 157 k-points, spin-polarised): 4.9 min on 16 vCPUs (Intel Xeon).", "Together these used 11 vCPU-hours."]}}